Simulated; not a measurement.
{"material": "amorphous Si₀.₉B₀.₁O₁.₉₅ on monolayer WSe₂", "family": "amorphous insulators on monolayer channels", "design": {"channel": "WSe2", "host": "Si", "guest": "B", "share": 0.1, "nitrogen": 0}, "what": "one periodic stack of amorphous Si₀.₉B₀.₁O₁.₉₅ and monolayer WSe₂, with two interfaces", "formula": "W12B4H8O90Se24Si40", "method": "A stack is periodic, with one perfect trigonal prismatic sheet of 12 formula units between the two faces of a film of the insulator. The film was melted and quenched alone by the learned potential PET-MAD, with every mass set to 25 u, and four hydrogens on each face, which extra anions balance (two H₂O in an oxide). Restraints kept it within 21 Å, the anions apart, and each hydrogen on an anion near its face. That potential, with D3's dispersion, laid the sheet on the film and set the stack's height. Then r²SCAN+rVV10 relaxed its atoms for up to about eight steps at Γ, and r²SCAN at one other k-point lined up the sheet and the film's middle by the potentials at their atoms. The insulator's edges are medians over 6 cells of the glass alone, which PET-MAD quenched and r²SCAN relaxed. They are from PBE0 with 1/ε∞ of exact exchange, in one snapshot of PET-MAD's zero-point and 300 K vibrations. The sheet is cut from the 2H crystal, as r²SCAN+rVV10 relaxes that. Its edges are the free sheet's in HSE06, each moved as spin–orbit coupling moves r²SCAN's. The code is our DFT code, but for the crystal, the spin–orbit shifts and the glass's ε∞, which are VASP's.", "check_against_measurements": {"summary": "This method failed its check, against 20 barriers for holes by photoemission on MoS₂ and WS₂ of one or more layers. A change of insulator was 1.31 eV off (root mean square), where 0.5 was allowed and predicting no change gives 1.28. The values were 1.0 eV off, and the worst, one each of TiO₂ and ZnO, 2.5 eV. Three changes of channel on silica were 0.95 eV off, against 0.57. Six conduction edges by internal photoemission were from 0.4 eV too low to 1.4 eV too high. These figures are from before hydrogen was tethered to the anions in the melt. The channel's gap, which the barrier for electrons subtracts, is unchecked, as are the density, the permittivity and the bonds.", "properties": {}}, "caveats": ["The barriers rest on the dipoles of the film's faces, which the potential and the assumed amount of hydrogen set, and the standard errors leave that out. The potential feels no long-range field, and nothing keeps a film unpolarised. So a stack's barriers are for the film's middle, between faces whose own can differ by 2 eV. An insulator that is grown on a sheet may meet it quite differently, and its screening of the sheet's gap isn't included.", "A stack has a gap if r²SCAN gives it over 0.3 eV at its one k-point. The others are averaged in, and the mean is unsound if they are the majority.", "By our own rule, a cell is partly crystallised if its cations' strongest Bragg peak is over half a perfect crystal's. Glassy ones have 0.15 to 0.4 of it, and some lie between.", "The hybrid's gaps of these glasses can miss those of real films by about 2 eV either way. Silica's is 9.9 eV against a measured 8.9 (Afanas'ev and Stesmans, 2000).", "The quick quench leaves defects in some films, such as molecules of water, or silicon with under four anions."], "against_photoemission": "This very pair wasn't compared. In the check's SiO₂ on multilayer WSe₂, the insulator's conduction edge over the channel's valence edge is 0.41 eV below one group's measured value. This design may miss by another amount.", "this_stack": {"electron_barrier_ev": 2.647, "hole_barrier_ev": 5.61, "r2scan_gap_at_one_k_point_ev": 2.3}, "mean_of_all_stacks": {"electron_barrier_ev": 2.631, "hole_barrier_ev": 5.627, "percent_with_a_gap": 93.75}, "partly_crystallised": false, "strongest_bragg_peak_of_the_cations": 0.185, "closest_pair_across_without_hydrogen": {"atoms": "Se–O", "angstrom": 3.22}, "hydrogens_on_no_anion": 0, "oxygens_with_two_or_more_hydrogens": 0, "silicons_with_under_four_anions": 1, "quench_ps": 13.8, "structure_from_learned_potential": {"lattice_angstrom": [[11.424, 0.0, 0.0], [-5.712, 9.894, 0.0], [0.0, 0.0, 28.565]], "sites_fractional": [["W", 0.1827, 0.6886, 0.0596], ["Se", 0.8494, 0.3544, 0.0013], ["Se", 0.8487, 0.3535, 0.1178], ["W", 0.3488, 0.0205, 0.0593], ["Se", 0.0156, 0.687, 0.0012], ["Se", 0.0159, 0.6878, 0.1178], ["W", 0.1822, 0.187, 0.0593], ["Se", 0.8495, 0.8541, 0.0009], ["Se", 0.8493, 0.8543, 0.1177], ["W", 0.349, 0.5205, 0.0593], ["Se", 0.0155, 0.1876, 0.0013], ["Se", 0.0155, 0.1871, 0.1176], ["W", 0.5157, 0.8556, 0.0589], ["Se", 0.1826, 0.5216, 0.0019], ["Se", 0.1827, 0.521, 0.1176], ["W", 0.5161, 0.3541, 0.0593], ["Se", 0.1823, 0.0207, 0.001], ["Se", 0.1823, 0.0208, 0.1175], ["W", 0.6839, 0.6878, 0.0593], ["Se", 0.3492, 0.354, 0.0011], ["Se", 0.3491, 0.3541, 0.1173], ["W", 0.8488, 0.0204, 0.0593], ["Se", 0.5162, 0.6872, 0.001], ["Se", 0.5163, 0.6889, 0.1162], ["W", 0.6823, 0.1874, 0.0593], ["Se", 0.3486, 0.8543, 0.0008], ["Se", 0.3495, 0.8549, 0.1177], ["W", 0.8492, 0.5208, 0.0597], ["Se", 0.5159, 0.1875, 0.001], ["Se", 0.5154, 0.1872, 0.1175], ["W", 0.0158, 0.8539, 0.0594], ["Se", 0.6833, 0.5209, 0.0018], ["Se", 0.6821, 0.5206, 0.1177], ["W", 0.0153, 0.3539, 0.0596], ["Se", 0.683, 0.0214, 0.0007], ["Se", 0.6822, 0.0208, 0.1174], ["O", 0.7679, 0.5839, 0.3018], ["O", 0.5013, 0.0013, 0.5619], ["Si", 0.2675, 0.041, 0.2578], ["O", 0.807, 0.2012, 0.693], ["Si", 0.0423, 0.785, 0.2663], ["O", 0.271, 0.4246, 0.7387], ["O", 0.6922, 0.4825, 0.8063], ["O", 0.1633, 0.5942, 0.5133], ["O", 0.4554, 0.3683, 0.7032], ["Si", 0.0419, 0.2825, 0.8634], ["O", 0.3714, 0.5474, 0.3583], ["O", 0.7934, 0.2671, 0.7809], ["O", 0.0016, 0.0937, 0.3804], ["Si", 0.6687, 0.6126, 0.3352], ["Si", 0.1093, 0.8542, 0.4456], ["O", 0.7155, 0.706, 0.4674], ["Si", 0.8761, 0.5971, 0.6466], ["O", 0.85, 0.6716, 0.7377], ["O", 0.7014, 0.6322, 0.2279], ["Si", 0.6111, 0.7001, 0.2459], ["Si", 0.2575, 0.5724, 0.5509], ["Si", 0.8081, 0.6476, 0.4884], ["O", 0.1425, 0.1886, 0.5879], ["O", 0.9018, 0.1867, 0.432], ["O", 0.7542, 0.0766, 0.5707], ["O", 0.7364, 0.4671, 0.6304], ["O", 0.2944, 0.6316, 0.4321], ["O", 0.0199, 0.9268, 0.569], ["Si", 0.2244, 0.2819, 0.2603], ["Si", 0.3091, 0.9948, 0.6651], ["Si", 0.9687, 0.8069, 0.7674], ["O", 0.1662, 0.4476, 0.5859], ["O", 0.4783, 0.2271, 0.4856], ["O", 0.6024, 0.7051, 0.861], ["Si", 0.6279, 0.333, 0.5077], ["O", 0.4171, 0.0736, 0.2423], ["Si", 0.7432, 0.6289, 0.7826], ["O", 0.2008, 0.1714, 0.7169], ["O", 0.2762, 0.3709, 0.6503], ["O", 0.6758, 0.2437, 0.6044], ["O", 0.3636, 0.3882, 0.2873], ["O", 0.7355, 0.3214, 0.8638], ["O", 0.459, 0.626, 0.2241], ["Si", 0.0301, 0.3433, 0.4269], ["O", 0.8254, 0.0057, 0.6497], ["O", 0.8799, 0.1997, 0.8557], ["Si", 0.1139, 0.8924, 0.3368], ["O", 0.1609, 0.8964, 0.2324], ["Si", 0.4372, 0.8704, 0.5982], ["O", 0.5921, 0.0516, 0.7427], ["O", 0.8297, 0.676, 0.5439], ["O", 0.1933, 0.0106, 0.6372], ["O", 0.0232, 0.4809, 0.4364], ["O", 0.7289, 0.4798, 0.4811], ["O", 0.372, 0.9047, 0.7944], ["Si", 0.9054, 0.1482, 0.677], ["O", 0.5699, 0.8754, 0.6215], ["O", 0.269, 0.2822, 0.3681], ["O", 0.2652, 0.9456, 0.7186], ["O", 0.022, 0.9526, 0.7432], ["O", 0.348, 0.8962, 0.6366], ["Si", 0.5341, 0.6897, 0.8089], ["O", 0.5541, 0.7427, 0.4131], ["Si", 0.3162, 0.1406, 0.4984], ["Si", 0.3884, 0.4194, 0.3431], ["O", 0.3791, 0.5694, 0.8146], ["O", 0.1288, 0.3663, 0.8181], ["O", 0.6125, 0.38, 0.5605], ["O", 0.0934, 0.8897, 0.3915], ["B", 0.793, 0.6218, 0.2558], ["O", 0.662, 0.3075, 0.7124], ["Si", 0.7265, 0.95, 0.6049], ["O", 0.1002, 0.2202, 0.298], ["O", 0.2855, 0.0884, 0.5523], ["O", 0.6828, 0.8558, 0.228], ["O", 0.2384, 0.1581, 0.239], ["O", 0.3415, 0.5121, 0.5231], ["Si", 0.2524, 0.9285, 0.775], ["Si", 0.6413, 0.3876, 0.8535], ["Si", 0.1603, 0.0553, 0.5872], ["O", 0.0005, 0.5967, 0.6646], ["Si", 0.1603, 0.6145, 0.4574], ["Si", 0.2943, 0.401, 0.4812], ["O", 0.0663, 0.3898, 0.9051], ["O", 0.9205, 0.6624, 0.238], ["Si", 0.8725, 0.7984, 0.581], ["Si", 0.5327, 0.9626, 0.7903], ["O", 0.1171, 0.7608, 0.3119], ["Si", 0.7561, 0.2121, 0.834], ["O", 0.8046, 0.9455, 0.4235], ["O", 0.4392, 0.1462, 0.6689], ["O", 0.5464, 0.4667, 0.3532], ["O", 0.0785, 0.3487, 0.3729], ["Si", 0.3757, 0.2041, 0.8082], ["O", 0.62, 0.0633, 0.8334], ["O", 0.7513, 0.7149, 0.3772], ["Si", 0.4088, 0.6054, 0.4115], ["O", 0.6074, 0.6858, 0.3021], ["Si", 0.2982, 0.3328, 0.702], ["O", 0.6119, 0.6432, 0.772], ["Si", 0.6536, 0.1366, 0.562], ["O", 0.7606, 0.8452, 0.579], ["B", 0.0668, 0.0817, 0.7275], ["B", 0.6748, 0.3625, 0.599], ["O", 0.8594, 0.7646, 0.8118], ["Si", 0.2757, 0.4186, 0.795], ["O", 0.9899, 0.8702, 0.3], ["O", 0.6506, 0.4828, 0.8968], ["Si", 0.7104, 0.7822, 0.4204], ["Si", 0.7129, 0.2072, 0.7322], ["O", 0.0131, 0.2638, 0.6437], ["O", 0.4078, 0.4821, 0.4411], ["O", 0.8736, 0.7323, 0.6314], ["Si", 0.1113, 0.2335, 0.3546], ["O", 0.093, 0.1764, 0.8761], ["O", 0.9742, 0.1228, 0.7226], ["O", 0.4886, 0.2587, 0.8492], ["O", 0.2466, 0.0274, 0.3153], ["O", 0.5508, 0.8309, 0.7913], ["O", 0.101, 0.8004, 0.7833], ["O", 0.2017, 0.3635, 0.2184], ["O", 0.1756, 0.7593, 0.4462], ["O", 0.2142, 0.0026, 0.4684], ["O", 0.4543, 0.1997, 0.762], ["O", 0.2554, 0.0476, 0.809], ["O", 0.9579, 0.7518, 0.466], ["O", 0.1434, 0.3578, 0.4637], ["B", 0.9013, 0.0752, 0.4122], ["O", 0.324, 0.3116, 0.8077], ["Si", 0.503, 0.2576, 0.71], ["O", 0.6902, 0.2313, 0.515], ["O", 0.3499, 0.72, 0.5751], ["O", 0.2758, 0.2561, 0.4932], ["Si", 0.15, 0.3185, 0.6146], ["H", 0.7729, 0.9159, 0.239], ["H", 0.4919, 0.1548, 0.2546], ["H", 0.4549, 0.6716, 0.1961], ["H", 0.2746, 0.4568, 0.218], ["H", 0.157, 0.4633, 0.909], ["H", 0.6281, 0.5524, 0.8899], ["H", 0.035, 0.0991, 0.8948], ["H", 0.6952, 0.7774, 0.8625]]}, "structure_after_r2scan": {"lattice_angstrom": [[11.424, 0.0, 0.0], [-5.712, 9.894, 0.0], [0.0, 0.0, 28.565]], "sites_fractional": [["W", 0.2495, 0.7005, 0.0617], ["Se", 0.9145, 0.3659, 0.0038], ["Se", 0.9159, 0.3659, 0.121], ["W", 0.4157, 0.0326, 0.0619], ["Se", 0.0818, 0.6993, 0.0036], ["Se", 0.0832, 0.6999, 0.1206], ["W", 0.2499, 0.1999, 0.062], ["Se", 0.9163, 0.8658, 0.0034], ["Se", 0.9159, 0.866, 0.1207], ["W", 0.4162, 0.5323, 0.0616], ["Se", 0.0822, 0.1992, 0.0039], ["Se", 0.0816, 0.1983, 0.1202], ["W", 0.5825, 0.8665, 0.0615], ["Se", 0.2487, 0.5327, 0.0036], ["Se", 0.2493, 0.5334, 0.1197], ["W", 0.5824, 0.3667, 0.062], ["Se", 0.2492, 0.0329, 0.0035], ["Se", 0.2497, 0.0334, 0.1205], ["W", 0.7502, 0.6994, 0.0619], ["Se", 0.4162, 0.3659, 0.0032], ["Se", 0.4158, 0.3668, 0.1207], ["W", 0.9151, 0.0317, 0.0619], ["Se", 0.5834, 0.6994, 0.0032], ["Se", 0.5831, 0.6997, 0.1195], ["W", 0.7493, 0.1996, 0.0622], ["Se", 0.4159, 0.8667, 0.0031], ["Se", 0.4162, 0.8659, 0.1204], ["W", 0.9159, 0.5325, 0.0624], ["Se", 0.5828, 0.2, 0.0036], ["Se", 0.582, 0.1996, 0.1205], ["W", 0.0827, 0.8664, 0.0622], ["Se", 0.7502, 0.5326, 0.0037], ["Se", 0.7492, 0.5327, 0.1207], ["W", 0.0812, 0.3657, 0.062], ["Se", 0.7493, 0.0336, 0.0033], ["Se", 0.7489, 0.0322, 0.1204], ["O", 0.7466, 0.5828, 0.2987], ["O", 0.4835, 0.9955, 0.5607], ["Si", 0.2515, 0.0363, 0.2562], ["O", 0.7936, 0.1981, 0.6933], ["Si", 0.0187, 0.7821, 0.2634], ["O", 0.2536, 0.4193, 0.737], ["O", 0.6761, 0.4811, 0.8077], ["O", 0.1448, 0.586, 0.5129], ["O", 0.4404, 0.3638, 0.7029], ["Si", 0.033, 0.2982, 0.8649], ["O", 0.3516, 0.5407, 0.3576], ["O", 0.7787, 0.2672, 0.7812], ["O", 0.9861, 0.0885, 0.3803], ["Si", 0.6498, 0.6103, 0.3333], ["Si", 0.091, 0.8477, 0.4439], ["O", 0.6971, 0.7008, 0.4662], ["Si", 0.8544, 0.5899, 0.6442], ["O", 0.8365, 0.6655, 0.7378], ["O", 0.6751, 0.6337, 0.2261], ["Si", 0.5863, 0.7011, 0.2453], ["Si", 0.2406, 0.5664, 0.5504], ["Si", 0.7898, 0.6427, 0.4871], ["O", 0.1244, 0.1812, 0.587], ["O", 0.885, 0.1811, 0.4314], ["O", 0.7372, 0.0728, 0.5695], ["O", 0.7131, 0.4596, 0.6295], ["O", 0.2768, 0.6259, 0.4318], ["O", 0.0029, 0.9198, 0.5688], ["Si", 0.2091, 0.2776, 0.2594], ["Si", 0.2948, 0.9912, 0.6648], ["Si", 0.9558, 0.8012, 0.7671], ["O", 0.151, 0.4413, 0.5854], ["O", 0.4597, 0.2199, 0.4844], ["O", 0.5845, 0.6984, 0.8609], ["Si", 0.6088, 0.3269, 0.5065], ["O", 0.4042, 0.072, 0.2448], ["Si", 0.7302, 0.6265, 0.7831], ["O", 0.1854, 0.1658, 0.7157], ["O", 0.2618, 0.3626, 0.6489], ["O", 0.656, 0.237, 0.6035], ["O", 0.3478, 0.3836, 0.2868], ["O", 0.7185, 0.3197, 0.8645], ["O", 0.4344, 0.6268, 0.2234], ["Si", 0.0133, 0.3373, 0.4259], ["O", 0.809, 0.0024, 0.6485], ["O", 0.8714, 0.2078, 0.8562], ["Si", 0.0952, 0.8839, 0.3344], ["O", 0.1398, 0.8935, 0.2306], ["Si", 0.4204, 0.8654, 0.5973], ["O", 0.5793, 0.0496, 0.7431], ["O", 0.813, 0.6717, 0.5426], ["O", 0.1789, 0.0064, 0.6366], ["O", 0.0057, 0.4746, 0.4358], ["O", 0.7104, 0.4743, 0.4804], ["O", 0.3603, 0.9051, 0.7948], ["Si", 0.8899, 0.1434, 0.6769], ["O", 0.5539, 0.8713, 0.6203], ["O", 0.2534, 0.2772, 0.3678], ["O", 0.2518, 0.9413, 0.7181], ["O", 0.0093, 0.9465, 0.7423], ["O", 0.3325, 0.8918, 0.636], ["Si", 0.5205, 0.687, 0.8085], ["O", 0.5359, 0.737, 0.4121], ["Si", 0.2974, 0.134, 0.4971], ["Si", 0.3719, 0.4145, 0.3423], ["O", 0.3659, 0.5653, 0.8126], ["O", 0.113, 0.3655, 0.8164], ["O", 0.5915, 0.372, 0.5593], ["O", 0.0774, 0.8803, 0.3895], ["B", 0.7685, 0.6226, 0.2526], ["O", 0.6477, 0.304, 0.7118], ["Si", 0.7106, 0.9467, 0.6037], ["O", 0.0853, 0.2143, 0.2976], ["O", 0.2671, 0.0812, 0.5509], ["O", 0.6529, 0.8581, 0.2302], ["O", 0.2234, 0.1543, 0.238], ["O", 0.3248, 0.5072, 0.5223], ["Si", 0.2393, 0.9258, 0.7748], ["Si", 0.6239, 0.3856, 0.855], ["Si", 0.1436, 0.0489, 0.5866], ["O", 0.9826, 0.5911, 0.6585], ["Si", 0.1424, 0.6078, 0.4569], ["Si", 0.2777, 0.3959, 0.4803], ["O", 0.0522, 0.4142, 0.9019], ["O", 0.8956, 0.6647, 0.2343], ["Si", 0.8541, 0.7928, 0.58], ["Si", 0.5211, 0.9618, 0.791], ["O", 0.0908, 0.7506, 0.3084], ["Si", 0.7443, 0.2138, 0.8348], ["O", 0.7867, 0.9402, 0.4224], ["O", 0.4248, 0.1423, 0.6686], ["O", 0.5301, 0.4652, 0.3531], ["O", 0.0623, 0.3426, 0.3721], ["Si", 0.3602, 0.2013, 0.8077], ["O", 0.6098, 0.0629, 0.8337], ["O", 0.7344, 0.7115, 0.3757], ["Si", 0.3907, 0.5995, 0.4104], ["O", 0.5853, 0.6827, 0.3017], ["Si", 0.283, 0.3275, 0.7013], ["O", 0.6012, 0.6441, 0.7715], ["Si", 0.6353, 0.1311, 0.5608], ["O", 0.7445, 0.8426, 0.5771], ["B", 0.052, 0.075, 0.7266], ["B", 0.6534, 0.3549, 0.598], ["O", 0.8483, 0.7618, 0.8115], ["Si", 0.259, 0.4151, 0.7936], ["O", 0.9714, 0.8685, 0.299], ["O", 0.6311, 0.4777, 0.8989], ["Si", 0.6926, 0.7771, 0.4189], ["Si", 0.6996, 0.2054, 0.7327], ["O", 0.9984, 0.2586, 0.6436], ["O", 0.391, 0.4771, 0.4403], ["O", 0.8495, 0.7251, 0.6306], ["Si", 0.0958, 0.2275, 0.3539], ["O", 0.0926, 0.2034, 0.8828], ["O", 0.9577, 0.114, 0.7216], ["O", 0.4715, 0.2568, 0.849], ["O", 0.2301, 0.0171, 0.3136], ["O", 0.5376, 0.8292, 0.7918], ["O", 0.0889, 0.7955, 0.7826], ["O", 0.1837, 0.3596, 0.2186], ["O", 0.1572, 0.7529, 0.4469], ["O", 0.1944, 0.9971, 0.4668], ["O", 0.4401, 0.196, 0.7618], ["O", 0.2398, 0.0445, 0.8081], ["O", 0.9387, 0.7465, 0.464], ["O", 0.1267, 0.3521, 0.4628], ["B", 0.8847, 0.0698, 0.4115], ["O", 0.3061, 0.3064, 0.8053], ["Si", 0.4886, 0.2538, 0.7099], ["O", 0.6723, 0.2263, 0.514], ["O", 0.3328, 0.7149, 0.5741], ["O", 0.2592, 0.2514, 0.4928], ["Si", 0.1344, 0.312, 0.6141], ["H", 0.7377, 0.9241, 0.2435], ["H", 0.4447, 0.1188, 0.2161], ["H", 0.4142, 0.6882, 0.2067], ["H", 0.2577, 0.452, 0.216], ["H", 0.1418, 0.4809, 0.9115], ["H", 0.608, 0.5472, 0.8931], ["H", 0.0769, 0.1741, 0.9149], ["H", 0.6711, 0.7775, 0.8667]]}, "definitions": "The barrier for holes is the channel's valence edge less the insulator's, and that for electrons is the insulator's conduction edge less the channel's. By our own rule, the glass's valence edge passes over one filled level for every 20 anions, which in oxides usually puts it 0.2 to 0.7 eV under the highest, and with nitrogen can put it further. Its conduction edge passes over up to as many empty levels that are spread over fewer than ten atoms.", "run_times": ["r²SCAN and HSE06 on the channel in our DFT code, 2 runs (3 to 12 atoms): 24 to 45 s each on 16 vCPUs (AMD EPYC, Intel Xeon).", "melt, quench and vibrations of the glass with PET-MAD, 6 runs (118 atoms): 2,269 to 2,342 s each on 4 vCPUs (AMD EPYC).", "r²SCAN relaxation of the glass in our DFT code, 6 runs (118 atoms): 123 to 298 s each on 16 vCPUs (AMD EPYC).", "levels of the glass in our DFT code, once with HSE06 and twice with dielectric-dependent PBE0, 6 runs (118 atoms): 240 to 403 s each on 16 vCPUs (AMD EPYC, Intel Xeon).", "melt and quench of the film with PET-MAD, 16 runs (142 atoms): 2,464 to 4,456 s each on 4 vCPUs (AMD EPYC).", "relaxation of the sheet on the film with PET-MAD and D3, 16 runs (178 atoms): 464 to 859 s each on 4 vCPUs (AMD EPYC).", "r²SCAN+rVV10 relaxation of the stack in our DFT code, 16 runs (178 atoms): 74 to 267 s each on 16 vCPUs (AMD EPYC, Intel Xeon)."]}